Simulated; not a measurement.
{"formula": "Au3Sn2", "space_group": "P-3m1", "property": "Bader charges", "method": {"name": "r²SCAN, with Bader's analysis of the density", "program": "our DFT code", "known_error": "In our tests on over 100 crystals, our DFT code's and VASP's mean charges of an element differed by 0.01 e in the median, and by about 0.3 e at most, in perchlorates, where our DFT code's match a calculation with all the electrons."}, "notes": ["Sites are numbered by element in the order of the structure's list, and are given only where an element's atoms differ by 0.05 e or more.", "A Bader charge is not an oxidation state: in a salt it's usually smaller, and in an alloy it also counts how the atoms share the space.", "Our own script averages the atoms' charges, and gives any maximum of the density on a bond between two like atoms of a non-metal or metalloid to those atoms.", "Electrons between the atoms, as in an electride, count as an atom's unless the density has a maximum there.", "The values leave out spin–orbit coupling."], "structure": {"cell": {"a": 4.641, "c": 6.014}, "sites": [["Au", "1a", 0, 0, 0], ["Au", "2d", "1/3", "2/3", 0.2119], ["Sn", "2d", "1/3", "2/3", 0.6999]], "relaxed_in": "r²SCAN", "starting_structure": "a calculated one from the Alexandria database"}, "values": {"mean_charges_e": {"Au": -0.53, "Sn": 0.79}, "charges_of_unlike_sites_e": {"Au1": -0.29, "Au2": -0.65}, "mean_basin_volumes_Å3": {"Au": 23.2, "Sn": 21.3}}, "ground_state": {"method": "r²SCAN", "program": "our DFT code", "energy_above_hull_meV_per_atom": 57, "magnetic_order": "none"}, "run_times": {"this_property": ["Our DFT code, r²SCAN single point with Bader charges (5 atoms, 864 k-points): 16 s on 4 vCPUs (Intel Xeon)."]}}